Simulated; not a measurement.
{"molecule": "Si(nBu)Cl2", "what": "The cross section and rate for the ionisation of butyldichlorosilicon by electrons, with its polarisability, in the gas", "formula": "C4H9Cl2Si", "ligands": {"nBu": "butyl"}, "about": "Each species is calculated as one molecule in vacuum, in its lowest form found. Molecules are chosen to fill series, and some have never been made.", "series": ["The ions of M(nBu)Cl2, in the gas", "The ions of SiCl2X, in the gas", "The ions of Si(nBu)X2, in the gas"], "method": {"structure": "The lowest form found of the neutral, a doublet, from starts that the learned potential OrbMol-v2 proposed. It was relaxed in ωB97X-D3(BJ), in PySCF.", "cross_section": "The binary-encounter-Bethe (BEB) model of Kim and Rudd (Phys. Rev. A 50, 3954), a formula with no fitted constant, on the binding and kinetic energies of Hartree–Fock orbitals from PySCF 2.15.1. Those are in def2-TZVP. The level with the largest share (94%) of the orbital that ωB97X-D3(BJ)'s ion lacks is moved to ωB97M-V's vertical ionisation energy, as is any that lies above that, and the others keep Hartree–Fock's energies, which are often too deep. The rates depend strongly on those levels, so they're rougher than the peak. It's the total over all the ions that a collision gives, but leaves out excitation followed by autoionisation. Orbitals of like energies are listed together. Atoms beyond Ne have that basis uncontracted, and SBKJC core potentials, after Huo and Kim (Chem. Phys. Lett. 319, 576). Ionisation from those cores is left out.", "on_G₀W₀'s_levels": "The same sum, on ωB97X-D3(BJ)'s orbitals in that basis, with their binding energies from PySCF's G₀W₀ (density-fitted, by analytic continuation), and with no level moved. Each estimates a band of the photoelectron spectrum, without spin–orbit coupling, though beyond about 20 eV a real band often breaks up into satellites. Levels that DFT puts deeper than 40 eV only keep DFT's energies, and are marked so. A level's make-up is Löwdin's, in the free atoms' orbitals. Each spin has levels of its own, which only roughly stand for the ion's multiplets.", "dipole_and_polarisability": "ωB97M-V without its VV10 term, in PySCF, with all electrons in x2c-TZVPPall and diffuse functions. The polarisability is the electronic part alone, from the dipole in small static fields."}, "checks_against_measurements": ["On 13 measured peak cross sections of main-group molecules (etchants, CO2 and halides of Si, Ga, Ge and Sn), BEB on Hartree–Fock's levels is off by a mean of 1.54 Å² (20.6%), and it misses the limits that were set beforehand (20% in values, 50% in their differences, and 85% of those with the right sign). Its mean signed error is -9.8%, and its largest is 3.71 Å². Its differences between related molecules are 38% off, and 10 of the 11 that are clearly not zero have the right sign. On those 13, BEB on G₀W₀'s levels is off by 22.7%, and misses the limits too. On 7 more (alcohols, oxides of nitrogen and C2H2), which are too few to judge, the two are off by 12.5% and 20.6%, or 16.1% and 19.5% with a rough value for SiMe4.", "The rates, and the cross sections away from the peak, aren't checked.", "On 240 measured photoelectron bands up to 20 eV, of 50 small closed-shell molecules with no metal (matched in order), G₀W₀ is off by a mean of 0.24 eV (1.6%) and at most 1.0 eV, which passes the limit of 3% that was set beforehand. On 58 measured first bands of closed shells, many with heavy atoms, G₀W₀ is off by a mean of 0.15 eV (1.3%) and at most 0.5 eV, which passes the limit of 3% that was set beforehand. Radicals' aren't checked.", "On 16 measured polarisabilities (of hydrides, halides, three metallocenes and OsO4), ωB97M-V is off by a mean of 0.31 Å³ (3.6%), which passes the limit of 6% that was set beforehand, as do its trends. It had no case like this one, so this counts as unchecked."], "vertical_ionisation_energy_eV": {"ωB97M-V": 8.0, "PBE0-D3(BJ)": 8.13, "r²SCAN-D4": 8.09, "B2GP-PLYP-D3(BJ)": 8.1, "CCSD(T)": 8.14}, "Hartree–Fock_orbitals_[binding_eV,kinetic_eV,electrons]": [[9.3, 21.4, 1, "moved to the ionisation energy"], [11.9, 27.7, 1], [12.4, 25.4, 3], [12.6, 25.5, 1], [12.9, 28.8, 5], [13.4, 28.9, 3], [13.8, 24.0, 3], [14.4, 27.2, 2], [14.8, 23.7, 2], [15.5, 25.3, 2], [16.3, 26.9, 3], [16.5, 25.8, 1], [17.4, 22.0, 2], [18.1, 20.2, 1], [18.8, 18.5, 1], [21.9, 31.3, 2], [23.8, 34.8, 2], [27.1, 34.7, 2], [29.5, 23.9, 2], [29.5, 32.1, 1], [30.0, 15.3, 2], [30.5, 14.1, 1], [305.6, 435.9, 8]], "BEB_cross_section_Å²": {"10 eV": 0.291, "12 eV": 0.563, "15 eV": 2.2, "20 eV": 6.65, "30 eV": 13.1, "50 eV": 18.4, "70 eV": 19.4, "100 eV": 18.7, "200 eV": 14.6, "500 eV": 8.4, "1000 eV": 5.05}, "its_peak": {"eV": 72, "Å²": 19.4}, "BEB_rate_coefficient_for_Maxwellian_electrons_m³_per_s": {"kT = 2 eV": {"value": 4.6e-16, "with_the_methods'_highest_and_lowest_ionisation_energies": [4.3e-16, 4.6e-16]}, "kT = 3 eV": {"value": 3.5e-15, "with_the_methods'_highest_and_lowest_ionisation_energies": [3.4e-15, 3.5e-15]}, "kT = 5 eV": {"value": 2.4e-14, "with_the_methods'_highest_and_lowest_ionisation_energies": [2.3e-14, 2.4e-14]}, "kT = 10 eV": {"value": 1.3e-13, "with_the_methods'_highest_and_lowest_ionisation_energies": [1.3e-13, 1.3e-13]}}, "on_G₀W₀'s_levels": {"G₀W₀_levels_[binding_eV,kinetic_eV,electrons,make-up]": [[8.5, 21.5, 1, "42% Si 3p, 24% Cl 3p"], [11.2, 28.0, 1, "40% Cl 3p, 38% C 2p"], [11.7, 25.8, 3, "80% Cl 3p"], [11.9, 26.3, 1, "77% Cl 3p"], [12.1, 28.6, 2, "48% Cl 3p, 34% C 2p"], [12.2, 29.6, 3, "46% C 2p, 32% H 1s"], [12.6, 32.3, 2, "62% C 2p, 22% H 1s"], [12.9, 24.9, 3, "51% Cl 3p, 25% C 2p"], [13.1, 22.9, 1, "57% Cl 3p"], [13.5, 27.4, 2, "45% C 2p, 26% Cl 3p"], [14.0, 23.8, 2, "63% Cl 3p"], [14.6, 25.6, 2, "52% C 2p, 24% H 1s"], [15.2, 27.0, 4, "68% C 2p, 22% H 1s"], [16.2, 22.6, 2, "50% C 2p, 20% H 1s"], [16.8, 19.9, 1, "36% C 2p, 26% Cl 3p"], [17.1, 19.1, 1, "30% Cl 3p, 26% C 2p"], [19.7, 31.7, 2, "33% C 2p, 32% H 1s"], [21.2, 35.6, 2, "42% C 2s, 30% H 1s"], [23.7, 35.5, 2, "54% C 2s, 24% H 1s"], [25.1, 15.8, 2, "82% Cl 3s"], [25.5, 33.3, 2, "58% C 2s, 20% H 1s"], [25.8, 14.0, 2, "73% Cl 3s"], [279.7, 435.5, 8, "99% C 1s", "DFT's"]], "BEB_cross_section_Å²": {"10 eV": 0.188, "12 eV": 0.525, "15 eV": 2.93, "20 eV": 8.11, "30 eV": 15.3, "50 eV": 20.8, "70 eV": 21.7, "100 eV": 20.7, "200 eV": 16.0, "500 eV": 9.15, "1000 eV": 5.49}, "its_peak": {"eV": 69, "Å²": 21.7}, "BEB_rate_coefficient_for_Maxwellian_electrons_m³_per_s": {"kT = 2 eV": 4.9e-16, "kT = 3 eV": 4.1e-15, "kT = 5 eV": 2.8e-14, "kT = 10 eV": 1.5e-13}, "agreement": "Its first level, at 8.50 eV, is 6% above ωB97M-V's vertical ionisation energy. Its peak is 12% above that on Hartree–Fock's levels, and its rate at kT = 3 eV is 18% above theirs."}, "in_ωB97M-V": {"dipole_moment_D": 2.42, "mean_polarisability_Å³": 16.0}, "atoms_in_ωB97X-D3(BJ)_Å": "Si 0.000 0.000 0.000; C 0.409 -2.845 3.726; C 0.761 -1.881 2.596; C 0.207 -0.472 2.816; C 0.585 0.512 1.705; H 0.816 -3.851 3.540; H 0.813 -2.491 4.689; H -0.684 -2.940 3.839; H 0.373 -2.280 1.640; H 1.858 -1.826 2.476; H -0.891 -0.523 2.901; H 0.572 -0.084 3.783; H 0.148 1.510 1.886; H 1.678 0.652 1.648; Cl 0.302 1.575 -1.290; Cl -2.020 -0.391 0.087", "run_times": ["ωB97X-D3(BJ) relaxations of a neutral species, with its vibrations, and its single points in four functionals and with spin–orbit coupling, and its ions at that structure, its Hartree–Fock orbitals and its dipole in small fields, in PySCF (16 atoms): 1,007 s on 8 vCPUs (AMD EPYC).", "ωB97X-D3(BJ) single points of a neutral and its cation, with the neutral's Hartree–Fock orbitals and G0W0 levels, in PySCF (16 atoms): 181 s on 8 vCPUs (AMD EPYC)."]}